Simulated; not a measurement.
{"material": "amorphous SiO₂/largely crystalline HfO₂ with an oxide layer of 75% Zr and 25% Nb", "family": "dipole layers between amorphous silica and largely crystalline hafnia", "design": {"dopant": "Nb", "codopant": "Zr", "share": 75}, "added_cations_1e14_per_cm2": {"Nb": 1.81, "Zr": 5.44}, "method": "Learned potentials made this structure. NEP89 quenched the two films, and PET-MAD relaxed them, and then, with every mass set to 25 u, melted the middle of the stack at 5000 K, held it at 3200 K for 4.5 ps, cooled it to 1400 K in 9 ps and then to 100 K, and relaxed it. r²SCAN at 500 eV (PAW, Γ point, dipole correction) then relaxed it for up to 12 steps, towards 0.12 eV/Å. Atoms tagged 0 stayed where the potentials put them, and those tagged 2 moved as one body. The undoped stacks' and crystalline oxides' values were calculated beforehand in the DFT code, with the same PAW files. A threshold shift is the vacuum step of a blank, which is the same stack with a layer of HfO₂, less this stack's.", "check_against_measurements": "This method missed its check: for six elements, differences between mean shifts were 0.32 V off, where 0.25 was allowed and predicting no change gives 0.44. That supports a large change's direction, and not its size. The other quantities are unchecked. No measured shift was compared for Nb. No measured shift was compared for Zr.", "limits": "There is no silicon channel, gate metal or fixed charge, and the layer was put at the interface by hand. The potentials have no explicit long-range electrostatics. PET-MAD's energies favour large dipoles more than r²SCAN's do, so it probably exaggerates differences between layers. The slab's free faces can set its gap. The melt's height is fixed by an assumed volume for each oxide, which the added thickness mostly repeats.", "note": "This is one small glass. Its step scatters from glass to glass by 0.6 to 1.2 V, depending on the layer, so only the mean of many is a prediction. A state's shares are as the DFT code divides it among the atoms, and another division would give other shares.", "zero_of_the_shifts": "The blank only adds HfO₂ to HfO₂, which should shift nothing, yet its vacuum step lies 0.26 ± 0.05 V from that of the stack with no layer, for an unknown cause. So the zero of these shifts is unsure by about that much, and those from the blank were mostly more negative than the measured ones. This layer's mean shift is negative from the blank and positive from the stack with no layer, so the calculation doesn't show which way it moves a threshold.", "threshold_shift_of_all_cells_V": {"mean": -0.087, "standard_error": 0.065, "cells": 128, "mean_from_the_stack_with_no_layer": 0.178}, "r2SCAN": {"vacuum_step_hafnia_less_silica_eV": -1.289, "slab_gap_eV": 3.628, "highest_filled_state_shares": {"O": 0.95, "Si": 0.0, "Hf": 0.04, "Zr": 0.0, "Nb": 0.0}, "lowest_empty_state_shares": {"O": 0.32, "Si": 0.02, "Hf": 0.01, "Zr": 0.04, "Nb": 0.61}, "threshold_shift_V": -0.126, "largest_force_left_eV_per_angstrom": 0.113, "dopants": {"Nb": {"effective_coordination_number": 4.38, "oxygen_bond_angstrom": 1.911, "share_of_its_oxygens_on_Si": 0.5, "share_of_its_oxygens_on_Hf": 0.25}, "Zr": {"effective_coordination_number": 5.15, "oxygen_bond_angstrom": 2.071, "share_of_its_oxygens_on_Si": 0.14, "share_of_its_oxygens_on_Hf": 0.68}}, "Si_O_Si_bridges": 44, "oxygens_on_one_Si": 8, "O_O_bonds": 0}, "structure_from_the_learned_potentials": {"cell_angstrom": [10.5, 10.5, 29.0], "elements": "O O O O O Si Si O Si Si Si O Si Si O O O Si O Si Si O O Si Si Si O O O O O Si O O O O O O O O Si O O O Si O O O O O O O O Si O O O Si Si O Si Si Si O Si O Si O O O O O Hf O O O Hf O Hf O O O O O O O Hf O O O Hf Hf O O O O Hf O O O O O O Hf Hf O Hf O Hf O O Hf O O Hf Hf O O Hf O Hf O Hf O Hf O Hf O O Hf O Hf O O Hf O O O O O O O Hf Hf O O O Zr O O O Zr O O Zr O Nb O O Zr O Nb O O Zr Zr O O O", "tags": "1010110000001111001011010011000100110011101000010101110010110100101101102112222212121122122122212121111111122221112221122112111222121212212112111111111111111111111111111", "positions_angstrom": [[8.979, 7.742, 9.566], [6.463, 9.793, 5.07], [10.04, 2.635, 12.169], [7.145, 3.904, 5.451], [8.989, 5.05, 12.572], [9.33, 0.782, 8.812], [5.062, 9.721, 5.908], [4.737, 3.018, 5.994], [2.286, 0.317, 5.988], [1.471, 7.931, 7.256], [6.609, 5.971, 8.343], [3.157, 4.156, 7.724], [2.338, 5.573, 11.577], [0.972, 3.136, 12.74], [1.104, 8.11, 8.852], [8.445, 9.132, 15.73], [5.326, 6.929, 7.968], [5.747, 4.28, 6.186], [1.165, 4.511, 11.875], [3.699, 2.698, 7.184], [10.359, 8.536, 9.802], [4.96, 3.135, 10.903], [3.79, 0.089, 5.352], [4.963, 4.069, 12.25], [8.681, 3.822, 6.019], [6.807, 9.943, 8.337], [10.013, 10.098, 9.638], [3.623, 4.926, 12.271], [4.597, 8.189, 5.798], [6.177, 4.528, 7.736], [0.676, 4.201, 8.363], [3.965, 2.182, 9.987], [8.748, 3.639, 7.638], [8.982, 10.395, 5.131], [7.18, 3.741, 17.736], [6.84, 6.27, 9.903], [1.889, 9.407, 6.699], [8.011, 6.479, 7.622], [9.857, 2.128, 9.494], [7.684, 0.737, 8.821], [2.17, 4.282, 8.999], [4.516, 2.015, 8.402], [6.626, 7.85, 18.252], [9.978, 0.842, 7.347], [9.97, 1.032, 5.731], [5.452, 10.163, 7.447], [8.366, 7.775, 5.308], [2.523, 2.952, 9.869], [2.732, 6.909, 7.004], [0.362, 8.01, 13.912], [0.962, 0.732, 5.123], [2.031, 1.93, 12.536], [3.64, 0.811, 10.825], [1.189, 8.287, 12.522], [9.45, 2.54, 5.372], [2.49, 1.681, 6.861], [7.594, 7.712, 11.863], [7.912, 9.303, 5.649], [7.519, 7.728, 10.24], [6.642, 8.964, 9.634], [9.066, 6.73, 6.363], [8.921, 3.674, 11.643], [4.341, 6.862, 6.659], [4.889, 5.607, 5.754], [2.874, 0.556, 12.286], [9.337, 5.275, 5.681], [9.749, 3.618, 8.889], [0.106, 8.221, 11.347], [0.046, 7.358, 6.693], [2.435, 5.587, 9.934], [9.082, 4.351, 10.171], [7.828, 9.237, 7.283], [9.652, 9.436, 22.39], [1.67, 2.485, 20.054], [5.408, 9.83, 16.417], [0.265, 0.686, 22.111], [6.984, 7.685, 23.481], [5.833, 2.435, 23.92], [4.393, 2.434, 22.401], [3.024, 9.427, 23.863], [9.4, 9.448, 20.233], [0.58, 5.936, 23.926], [6.881, 2.438, 19.974], [5.833, 5.939, 23.92], [9.521, 4.242, 18.398], [9.407, 2.394, 20.224], [6.985, 4.186, 23.486], [3.023, 5.93, 23.874], [10.393, 2.777, 16.611], [0.266, 4.184, 22.114], [9.65, 2.436, 22.393], [2.731, 7.653, 19.819], [2.987, 0.684, 21.915], [5.513, 4.184, 22.104], [3.024, 2.426, 23.879], [4.086, 7.79, 18.302], [9.651, 5.936, 22.389], [5.448, 2.272, 16.257], [0.581, 2.433, 23.93], [1.644, 4.021, 18.002], [9.361, 0.62, 18.224], [3.28, 4.593, 15.464], [1.371, 7.643, 18.329], [4.436, 0.709, 15.327], [0.123, 6.052, 18.555], [2.758, 1.624, 15.816], [0.241, 9.433, 18.537], [5.514, 7.682, 22.095], [4.396, 5.932, 22.4], [2.99, 7.672, 21.915], [8.272, 2.439, 23.858], [7.985, 7.731, 19.777], [4.188, 0.736, 18.352], [4.133, 5.927, 20.179], [1.733, 7.681, 23.5], [1.731, 4.181, 23.506], [8.241, 4.186, 21.901], [1.613, 5.798, 19.965], [5.374, 6.216, 18.393], [8.24, 0.69, 21.901], [6.981, 0.686, 23.484], [5.69, 5.998, 16.465], [2.763, 0.694, 19.813], [8.272, 9.436, 23.851], [2.871, 4.178, 19.712], [1.384, 0.684, 18.278], [8.062, 0.647, 19.798], [2.988, 4.173, 21.922], [0.582, 9.433, 23.927], [4.398, 9.432, 22.392], [9.995, 6.013, 16.384], [1.733, 0.682, 23.502], [1.636, 9.436, 20.052], [0.269, 7.686, 22.106], [8.037, 4.154, 19.783], [5.833, 9.436, 23.914], [8.273, 5.939, 23.853], [4.132, 9.447, 20.254], [8.243, 7.683, 21.899], [6.847, 9.506, 20.058], [6.89, 5.822, 19.731], [5.511, 0.686, 22.099], [0.218, 2.333, 18.605], [5.364, 9.457, 18.556], [4.184, 2.504, 20.199], [6.413, 0.613, 14.389], [2.193, 7.039, 12.228], [7.405, 0.198, 16.167], [0.824, 3.566, 14.262], [6.774, 0.629, 18.117], [4.476, 4.203, 18.132], [7.067, 2.44, 13.912], [1.927, 9.721, 12.328], [6.074, 5.255, 12.487], [1.832, 3.319, 15.955], [5.124, 3.189, 13.632], [9.853, 7.833, 15.556], [7.571, 2.878, 12.025], [9.382, 5.98, 20.24], [5.477, 2.379, 18.49], [3.916, 0.319, 13.468], [7.625, 6.207, 13.033], [0.39, 8.974, 16.474], [7.297, 4.282, 14.846], [5.15, 4.299, 15.78], [8.715, 3.896, 16.406], [9.362, 7.729, 18.32], [8.112, 6.924, 14.578], [8.251, 1.995, 15.538]]}, "structure_after_r2SCAN": {"cell_angstrom": [10.5, 10.5, 29.0], "elements": "O O O O O Si Si O Si Si Si O Si Si O O O Si O Si Si O O Si Si Si O O O O O Si O O O O O O O O Si O O O Si O O O O O O O O Si O O O Si Si O Si Si Si O Si O Si O O O O O Hf O O O Hf O Hf O O O O O O O Hf O O O Hf Hf O O O O Hf O O O O O O Hf Hf O Hf O Hf O O Hf O O Hf Hf O O Hf O Hf O Hf O Hf O Hf O O Hf O Hf O O Hf O O O O O O O Hf Hf O O O Zr O O O Zr O O Zr O Nb O O Zr O Nb O O Zr Zr O O O", "tags": "1010110000001111001011010011000100110011101000010101110010110100101101102112222212121122122122212121111111122221112221122112111222121212212112111111111111111111111111111", "positions_angstrom": [[9.017, 7.705, 9.665], [6.463, 9.793, 5.07], [10.08, 2.877, 12.207], [7.145, 3.904, 5.451], [9.123, 5.33, 12.467], [9.3, 0.81, 8.806], [5.062, 9.721, 5.908], [4.737, 3.018, 5.994], [2.286, 0.317, 5.988], [1.471, 7.931, 7.256], [6.609, 5.971, 8.343], [3.157, 4.156, 7.724], [2.466, 5.689, 11.449], [1.079, 3.328, 12.646], [1.092, 8.136, 8.844], [8.945, 9.472, 15.598], [5.326, 6.929, 7.968], [5.747, 4.28, 6.186], [1.257, 4.641, 11.691], [3.699, 2.698, 7.184], [10.366, 8.567, 9.822], [5.07, 3.311, 10.84], [3.79, 0.089, 5.352], [5.114, 4.251, 12.199], [8.681, 3.822, 6.019], [6.807, 9.943, 8.337], [9.953, 10.107, 9.614], [3.704, 5.003, 12.195], [4.597, 8.189, 5.798], [6.177, 4.528, 7.736], [0.676, 4.201, 8.363], [4.06, 2.305, 9.998], [8.748, 3.639, 7.638], [8.982, 10.395, 5.131], [7.685, 4.093, 17.577], [6.843, 6.28, 9.901], [1.889, 9.407, 6.699], [8.011, 6.479, 7.622], [9.811, 2.16, 9.511], [7.657, 0.767, 8.783], [2.179, 4.31, 8.987], [4.516, 2.015, 8.402], [7.216, 8.146, 18.018], [9.978, 0.842, 7.347], [9.97, 1.032, 5.731], [5.452, 10.163, 7.447], [8.366, 7.775, 5.308], [2.581, 3.013, 9.89], [2.732, 6.909, 7.004], [0.693, 8.132, 13.891], [0.962, 0.732, 5.123], [2.063, 2.052, 12.513], [3.817, 0.968, 10.903], [1.396, 8.418, 12.453], [9.45, 2.54, 5.372], [2.49, 1.681, 6.861], [7.594, 7.756, 11.919], [7.912, 9.303, 5.649], [7.53, 7.721, 10.297], [6.682, 8.965, 9.638], [9.066, 6.73, 6.363], [9.018, 3.937, 11.582], [4.341, 6.862, 6.659], [4.889, 5.607, 5.754], [3.006, 0.723, 12.324], [9.337, 5.275, 5.681], [9.756, 3.638, 8.872], [0.225, 8.39, 11.366], [0.046, 7.358, 6.693], [2.541, 5.667, 9.81], [9.187, 4.516, 10.089], [7.828, 9.237, 7.283], [10.289, 9.746, 22.158], [2.283, 2.811, 19.764], [5.901, 10.139, 16.258], [0.901, 0.997, 21.879], [7.62, 7.996, 23.249], [6.469, 2.746, 23.688], [5.029, 2.745, 22.169], [3.661, 9.738, 23.631], [10.021, 9.692, 19.975], [1.216, 6.247, 23.694], [7.474, 2.721, 19.77], [6.469, 6.25, 23.688], [10.038, 4.51, 18.209], [10.014, 2.686, 20.016], [7.621, 4.497, 23.254], [3.659, 6.241, 23.642], [10.865, 3.07, 16.438], [0.902, 4.495, 21.882], [10.286, 2.747, 22.161], [3.32, 7.954, 19.604], [3.624, 0.995, 21.684], [6.149, 4.495, 21.873], [3.66, 2.737, 23.647], [4.677, 8.09, 18.102], [10.287, 6.247, 22.157], [6.019, 2.598, 16.058], [1.217, 2.744, 23.698], [2.112, 4.508, 17.818], [9.963, 0.92, 18.043], [3.635, 5.196, 15.26], [1.934, 7.905, 18.136], [4.817, 1.073, 15.283], [0.766, 6.254, 18.354], [3.334, 2.346, 15.783], [0.848, 9.729, 18.292], [6.15, 7.993, 21.863], [5.032, 6.243, 22.168], [3.626, 7.983, 21.683], [8.908, 2.75, 23.626], [8.622, 8.017, 19.513], [4.753, 1.057, 18.083], [4.763, 6.218, 19.945], [2.369, 7.992, 23.268], [2.367, 4.492, 23.274], [8.877, 4.496, 21.67], [2.235, 6.116, 19.819], [5.978, 6.528, 18.171], [8.876, 1.001, 21.669], [7.618, 0.997, 23.252], [6.139, 6.303, 16.227], [3.366, 1.005, 19.573], [8.908, 9.747, 23.619], [3.462, 4.503, 19.496], [1.973, 0.968, 18.053], [8.654, 0.94, 19.586], [3.624, 4.484, 21.69], [1.218, 9.744, 23.696], [5.034, 9.743, 22.16], [10.537, 6.131, 16.205], [2.369, 0.993, 23.27], [2.256, 9.736, 19.81], [0.905, 7.997, 21.874], [8.597, 4.446, 19.586], [6.469, 9.746, 23.682], [8.909, 6.25, 23.621], [4.75, 9.79, 20.028], [8.879, 7.994, 21.667], [7.471, 9.789, 19.826], [7.506, 6.14, 19.511], [6.147, 0.997, 21.867], [0.767, 2.598, 18.377], [5.96, 9.75, 18.351], [4.801, 2.822, 19.969], [6.717, 0.901, 14.221], [2.361, 7.17, 12.059], [7.842, 0.509, 15.93], [1.059, 3.926, 14.119], [7.35, 0.949, 17.912], [4.971, 4.498, 17.868], [7.32, 2.745, 13.804], [2.148, 9.842, 12.295], [6.178, 5.448, 12.52], [2.208, 3.909, 15.74], [5.311, 3.358, 13.587], [10.269, 8.074, 15.574], [7.647, 3.159, 11.887], [10.012, 6.316, 20.002], [6.072, 2.695, 18.271], [3.995, 0.574, 13.578], [7.775, 6.346, 13.219], [0.947, 9.28, 16.258], [7.608, 4.634, 14.689], [5.434, 4.623, 15.64], [9.217, 4.224, 16.209], [9.914, 7.982, 17.935], [8.567, 7.17, 14.599], [8.676, 2.325, 15.3]]}, "run_times": ["melt and quench of 2 cells with the learned potential PET-MAD, 64 runs (169 atoms): 2,537 to 5,374 s each on 4 vCPUs (AMD EPYC, Intel Xeon).", "r²SCAN relaxation, 128 runs (169 atoms): 93 to 1,081 s each on 16 vCPUs (AMD EPYC, Intel Xeon).", "HSE06 single point, 4 runs (169 atoms): 486 to 819 s each on 16 vCPUs (AMD EPYC, Intel Xeon)."]}